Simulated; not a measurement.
{"formula": "Y2Ni3Rh", "space_group": "R-3m", "property": "electric field gradients and quadrupole couplings", "method": {"name": "r²SCAN", "program": "our DFT code", "known_error": "In our tests on 74 crystals, 83 quadrupole couplings of various elements lay typically 10% from the measured ones, and within 25% four times in five, though small ones can be far off."}, "notes": ["The gradients are for atoms at rest. Vzz is the tensor's principal value of largest size. A coupling is the size of eQVzz/h, for the isotope's tabulated quadrupole moment Q (Stone, IAEA, INDC(NDS)-0833, 2021).", "The gradient at Ni is less sure than the known error says. In our repeats of gradients over 0.3 × 10²¹ V/m² that passed our other checks, our DFT code's and VASP's sizes differed by over a quarter at 17 of 48 sites of Ni and 12 of 44 of Ir, against 4% of all others."], "caution": "Some of these results are doubtful; see the notes after them.", "structure": {"cell": {"a": 5.027, "c": 12.917}, "sites": [["Y", "6c", 0, 0, 0.3776], ["Ni", "9d", 0.5, 0, 0.5], ["Rh", "3a", 0, 0, 0]], "relaxed_in": "r²SCAN", "starting_structure": "a calculated one from the Alexandria database"}, "values": {"sites": {"Y": {"Vzz_1e21_V_per_m2": 0.82, "asymmetry": 0.0}, "Ni": {"Vzz_1e21_V_per_m2": -2.88, "asymmetry": 0.44, "Vzz_axis": "at 41° to its shortest bond (to Ni)", "isotope": "61Ni", "quadrupole_coupling_size_MHz": 11.3, "highest_NQR_line_MHz": 5.82}, "Rh": {"Vzz_1e21_V_per_m2": -9.9, "asymmetry": 0.0}}}, "ground_state": {"method": "r²SCAN", "program": "our DFT code", "energy_above_hull_meV_per_atom": 36, "magnetic_order": "none"}, "notes_on_the_results": {"notes": ["By Löwdin's projections, Ni's d orbitals hold 8.84 electrons, and dxy + dx²−y² − (dxz + dyz)/2 − dz² is +0.08, with z along the axis of Vzz. These counts move charge from anions to cations, so they compare only between sites with like neighbours, and to about 0.03 electron. A positive imbalance makes Vzz more positive, but uneven p orbitals, which aren't counted, often outweigh it.", "At Y and Rh, a coarser mesh of k-points may change the gradient by up to a quarter, or by 0.04 × 10²¹ V/m² where it is small."]}, "run_times": {"this_property": ["Our DFT code, r²SCAN single point with electric field gradients (6 atoms, 16×16×16 k-mesh): 14 s on 16 vCPUs (AMD EPYC).", "Our DFT code, r²SCAN single point with electric field gradients (6 atoms, 13×13×13 k-mesh): 23 s on 4 vCPUs (AMD EPYC).", "Our DFT code, r²SCAN single point (6 atoms, 1,024 k-points): 17 s on 4 vCPUs (AMD EPYC).", "Together these used 6.4 vCPU-minutes."]}}